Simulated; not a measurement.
{"formula": "Hf4GaC2Te", "space_group": "P-6m2", "property": "optical response and colour of a metal", "method": {"name": "r²SCAN", "program": "dft", "known_error": "In our tests on 21 metals, its reflectance near 633 nm missed the measured one by 4 percentage points in the median, but by 19 to 28 in copper, TiN and AuAl₂, and in an earlier test by 38 in VN."}, "notes": ["The spectrum is that of independent particles, without local fields or spin–orbit coupling. The free electrons' damping isn't calculated, but taken as 0.1 eV. The transitions between bands are smeared by 0.1 eV, and their lifetimes, which would smooth peaks and dips, are left out.", "A reflectance is a flat surface's at normal incidence, and the colour is that of its mirror reflection in daylight. They and ε are means over polarisations. The film is free-standing and has that mean ε, and the sunlight is AM1.5G. The sphere is far smaller than the wavelength, and a value for a range is a mean over photon energy. The dip is the lowest clear local minimum from 390 to 750 nm, and its place is only rough.", "The lowest plasmon is taken as the first energy at which ε₁ rises through zero with an ε₂ under 2, or under 5 if that zero is sharp. The strongest peak of energy loss can lie far higher. Over 8 eV ε₁ often grazes zero, so the plasmon can be many eV wide, and another zero could have counted. Its energy hasn't been tested against measurement."], "values": {"unscreened_plasma_energy_of_free_electrons_eV": 3.41, "least_unscreened_plasma_energy_over_polarisations_eV": 1.87, "polarisation_of_plasmon_and_onset": "across c", "lowest_plasmon_eV": 19.34, "interband_onset_eV": null, "reflectance_percent": {"450 nm": 41, "550 nm": 45, "633 nm": 53, "650 nm": 54}, "permittivity_at_633_nm": {"ε1": -0.97, "ε2": 16}, "dip_in_reflectance": {"wavelength_nm": 400, "reflectance_percent": 35}, "interband_ε2": {"0.5 eV": 48, "0.75 eV": 44, "1 eV": 32, "1.25 eV": 24, "1.5 eV": 20, "2 eV": 15, "3 eV": 9.6, "5 eV": 10}, "plasmonic_quality_−ε1/ε2_at_633_nm": 0.06, "colour_CIELAB": {"L*": 73, "a*": 3, "b*": 6, "C*": 7}, "sunlight_absorbed_by_an_opaque_piece_percent": 47, "daylight_through_a_10_nm_film_percent": 33, "width_of_hyperbolic_range_eV": 0.0, "absorption_of_a_small_sphere_in_water_um2_per_um3": {"400 to 700 nm": 18, "700 to 1350 nm": 5.7}, "mean_interband_ε2_from_800_to_2500_nm": 33}, "structure": {"cell": {"a": 3.394, "c": 13.525}, "sites": [["Hf", "2g", 0, 0, 0.3406], ["Hf", "2h", "1/3", "2/3", 0.1624], ["Ga", "1a", 0, 0, 0], ["C", "2i", "2/3", "1/3", 0.2516], ["Te", "1d", "1/3", "2/3", 0.5]], "relaxed_in": "r²SCAN", "starting_structure": "a calculated one from the Open Quantum Materials Database"}, "ground_state": {"method": "r²SCAN", "program": "dft", "energy_above_hull_meV_per_atom": 67, "magnetic_order": "none"}, "notes_on_the_results": {"notes": ["The free electrons' plasma energy is 3.41 eV (4.0 across c and 1.9 along c). The plasmon is given for light polarised across c, where the crystal conducts best. That polarisation's ε₁ first rises through zero at 2.34 eV, but with an ε₂ of 12 that is too damped to count as a plasmon. The lowest zero that is sharp, or has little loss, is the plasmon at 19.34 eV.", "Up to 8 eV, the mean ε₂ of the transitions between bands has a local peak of 13 at 4.0 eV. For light polarised across c, the ε₂ of the transitions between bands is already over 1 at 0.3 eV, the lowest energy that is looked at, so no onset is given. A clear window, in which it stays under 1 just above the plasmon, is looked for only where the plasmon lies under 5 eV.", "At 633 nm, by axis, ε is −3.2 + 14i across c and 3.5 + 21i along c.", "The absorption of a small sphere of it in water has no strong, clear peak between 0.5 and 5 eV, but rises to 44 μm² per μm³ by 5 eV. The sphere's plasmon needs ε₁ near −3.5 and a small ε₂.", "From 0.3 eV, the lowest energy that is looked at, to 2.33 eV, ε₁ is negative for one polarisation and positive for another, and that is the widest of several such stretches. But to count as hyperbolic it has to be larger in size than ε₂ in both, and no such range is 0.05 eV wide. Within that stretch it comes nearest at 1.84 eV, where ε is −4.8 + 16i across c and 9.9 + 23i along c."]}, "run_times": {"this_property": ["r²SCAN single point with independent-particle optics (8 atoms, 676 k-points, 132 bands, k·p interpolation between the k-points): 2.1 min on 4 vCPUs (AMD EPYC)."]}}